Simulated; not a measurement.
{"formula": "BaBe13", "space_group": "Fm-3c", "property": "relaxed structure and formation energy", "method": {"name": "r²SCAN", "program": "dft", "known_error": "On alloys and other crystals with few anions or none in our tests, it missed measured formation enthalpies by 0.05 eV per atom and volumes by 1.5% on average. Its competing phases and elements may have used one too. Put on one zero, their energies agreed within 0.13 meV per atom in nine of ten, but about one magnetic run in fifty ended in another state."}, "notes": ["A learned potential took the relaxation's first steps, and DFT finished it. No distortion of lower symmetry was looked for, except any that an order of spins or orbitals brings, so the crystal may be unstable against one.", "The hull is built from a list of measured and predicted phases of these elements, in the same method. Most of those were relaxed by a learned potential and then loosely by DFT, which in a few left the potential's cell as it was.", "The states at the Fermi level are averaged over about 0.1 eV.", "A label such as Be1 counts that element's sites, in the structure's order.", "The formation energy is relative to bcc Ba and hcp Be.", "Our list of phases has no other structure of this formula, so none was compared."], "structure": {"cell": {"a": 10.624}, "sites": [["Ba", "8a", 0.25, 0.25, 0.25], ["Be", "8b", 0, 0, 0], ["Be", "96i", 0, 0.1074, 0.174]], "relaxed_in": "r²SCAN", "before_relaxation": {"source": "a calculated one from the Materials Project", "space_group": "Fm-3c", "cell": {"a": 10.645}, "sites": [["Ba", "8a", 0.25, 0.25, 0.25], ["Be", "8b", 0, 0, 0], ["Be", "96i", 0, 0.1075, 0.174]]}}, "values": {"formation_energy_eV_per_atom": 0.036, "energy_above_hull_meV_per_atom": 36, "cohesive_energy_eV_per_atom": 3.64, "band_gap_eV": 0.0, "states_at_fermi_level_per_eV_per_atom": 0.11, "unenhanced_sommerfeld_coefficient_mJ_per_K2_per_mol_of_atoms": 0.27, "density_g_per_cm3": 2.82, "volume_Å3_per_atom": 10.71, "magnetic_order": "none", "dimensions_of_bonding": 3, "is_polar": false, "nearest_neighbours_Å": {"Be–Be": 2.17, "Ba–Be": 3.16}, "neighbours": {"Ba": "24 Be at 3.16 Å", "Be1": "12 Be at 2.17 Å [icosahedron]", "Be2": "10 Be (1 at 2.17, 7 at 2.28 and 2 at 2.43 Å) and 2 Ba at 3.16 Å"}, "lowest_mixture_of_other_formulas": [{"formula": "Be", "share_of_atoms": 0.929}, {"formula": "Ba", "share_of_atoms": 0.071}], "energy_above_that_mixture_meV_per_atom": 36}, "notes_on_the_results": {"notes": ["The relaxed crystal is itself among the listed phases, one from the Materials Project, and the Materials Project or the COD lists a sample in its space group.", "No moments survive from a start with parallel spins."]}, "run_times": {"relaxation_and_ground_state": ["r²SCAN single point, 3 runs (28 atoms): from 7 s (5×5×5 k-mesh, light settings) to 13 s (5×5×5 k-mesh, spin-polarised, light settings) on 4 vCPUs (AMD EPYC), summing to 29 s.", "r²SCAN single point (28 atoms, 7×7×7 k-mesh): 5 s on 16 vCPUs (AMD EPYC).", "r²SCAN relaxation (28 atoms, 5×5×5 k-mesh, 4 steps): 7 s on 16 vCPUs (AMD EPYC).", "r²SCAN single point with band energies (28 atoms, 6×6×6 k-mesh, bands at 47 k-points): 8 s on 16 vCPUs (AMD EPYC).", "Together these used 7.3 vCPU-minutes."]}}